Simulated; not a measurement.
{"formula": "TlNi3O6", "space_group": "C2/m", "property": "electric field gradients and quadrupole couplings", "method": {"name": "r²SCAN+U (U = 2.4 eV on Ni)", "program": "our DFT code", "known_error": "In our tests on 74 crystals, none a known magnet or with a U, 83 quadrupole couplings lay typically 10% from the measured ones, but small ones can be far off, and in four salts with nearly degenerate d orbitals Fe's Mössbauer splittings were mostly 1.6 to 3 times too large."}, "notes": ["The gradients are for atoms at rest. Vzz is the tensor's principal value of largest size. A coupling is the size of eQVzz/h, for the isotope's tabulated quadrupole moment Q (Stone, IAEA, INDC(NDS)-0833, 2021). A site's number counts its element's sites in the structure's order.", "Spin–orbit coupling is left out, which can move the gradients at and beside Tl. In our tests it moved some heavy elements' by next to nothing, and Bi's in Bi₂Se₃ by over half.", "We haven't compared a gradient at Tl with measurement, so the known error doesn't cover it.", "The gradients are those of the magnetic state, whose order, uneven filling of the orbitals or slight distortion can give a site a gradient or an asymmetry that the structure's symmetry forbids. Where it makes a site's atoms differ, the largest is given. An NQR line leaves out the hyperfine field of that order, which would split it.", "The remaining notes are on the crystal's structure and ground state.", "In our tests on oxides, the gap in r²SCAN with a U missed measured ones by 0.5 eV on average, and was about as often too wide as too narrow.", "r²SCAN+U can choose the wrong magnetic order, or give one to a crystal that really has none."], "caution": "Some of these results are doubtful; see the notes after them.", "values": {"sites": {"Tl": {"Vzz_1e21_V_per_m2": -38.4, "asymmetry": 0.5}, "Ni1": {"Vzz_1e21_V_per_m2": -1.35, "asymmetry": 0.26, "isotope": "61Ni", "quadrupole_coupling_size_MHz": 5.28, "highest_NQR_line_MHz": 2.67}, "Ni2": {"Vzz_1e21_V_per_m2": 6.28, "asymmetry": 0.19, "isotope": "61Ni", "quadrupole_coupling_size_MHz": 24.6, "highest_NQR_line_MHz": 12.4}, "O1": {"Vzz_1e21_V_per_m2": 6.68, "asymmetry": 0.56, "Vzz_axis": "towards a neighbouring Tl", "isotope": "17O", "quadrupole_coupling_size_MHz": 4.13, "highest_NQR_line_MHz": 1.18}, "O2": {"Vzz_1e21_V_per_m2": 3.18, "asymmetry": 0.59, "Vzz_axis": "at 29° to its shortest bond (to Ni)", "isotope": "17O", "quadrupole_coupling_size_MHz": 1.97, "highest_NQR_line_MHz": 0.556}}}, "structure": {"cell": {"a": 4.965, "b": 8.728, "c": 5.62, "beta": 104.97}, "sites": [["Tl", "2a", 0, 0, 0], ["Ni", "2d", 0, 0.5, 0.5], ["Ni", "4h", 0, 0.1641, 0.5], ["O", "4i", 0.2072, 0, 0.708], ["O", "8j", 0.2298, 0.3429, 0.676]], "relaxed_in": "r²SCAN+U (U = 2.4 eV on Ni)", "starting_structure": "a calculated one, made by putting other elements into a structure from the Materials Project or the Crystallography Open Database and relaxing it with the learned potential PET-OMat"}, "ground_state": {"method": "r²SCAN+U", "program": "our DFT code", "energy_above_hull_meV_per_atom": 79, "magnetic_order": "ferromagnetic", "kind_of_order_is_decided_in_this_method": false}, "notes_on_the_results": {"notes": ["By Löwdin's projections, O1's p orbital along the axis of Vzz holds 1.56 electrons, and the two across it 1.72 each on average; O2's p orbital along the axis of Vzz holds 1.60 electrons, and the two across it 1.68 each on average. These counts move charge from anions to cations, so they compare only between sites with like neighbours, and to about 0.03 electron. In our tests an imbalance of under 0.2 electron followed the gradient poorly.", "The gradient at Ni1 and Ni2 is less sure than the known error says. In our repeats of gradients over 0.3 × 10²¹ V/m² that passed our other checks, our DFT code's and VASP's sizes differed by over a quarter at 17 of 48 sites of Ni and 12 of 44 of Ir, against 4% of all others.", "The remaining notes are on the crystal's structure and ground state.", "The magnetic order is undecided, since the lowest states are too close to rank with confidence.", "The gap depends on the order: in r²SCAN+U and on the same k-points, another state, with opposed spins and no net moment, has a gap that is 0.20 eV wider.", "The electrons with a U may settle in several states, and this is the lowest that a search found in this cell."]}, "run_times": {"this_property": ["Our DFT code, r²SCAN+U single point with electric field gradients (10 atoms, 360 k-points, spin-polarised): 17 s on 16 vCPUs (AMD EPYC).", "Our DFT code, r²SCAN+U single point (10 atoms, 360 k-points, spin-polarised): 33 s on 16 vCPUs (Intel Xeon).", "Together these used 13 vCPU-minutes."]}}